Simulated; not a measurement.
{"formula": "Cs2SnIBrCl2", "space_group": "I4mm", "property": "relaxed structure and formation energy", "method": {"name": "r²SCAN+rVV10", "program": "dft"}, "notes": ["A learned potential took the relaxation's first steps, and DFT finished it. No distortion of lower symmetry was looked for, except any that an order of spins or orbitals brings, so the crystal may be unstable against one.", "The values with spin–orbit coupling rest on a further run, with no atom moved. All the others leave it out.", "The hull is built from a list of measured and predicted phases of these elements, in the same method. Most of those were relaxed by a learned potential and then loosely by DFT, which in a few left the potential's cell as it was.", "A label such as Cs1 counts that element's sites, in the structure's order.", "Our list of phases has no other structure of this formula, so none was compared.", "The gap of a halide in r²SCAN+rVV10 is typically 25 to 35% too narrow, by our tests.", "With spin–orbit coupling a gap in r²SCAN+rVV10 is usually too narrow, so it needn't be nearer the real one than the gap without."], "values": {"formation_energy_eV_per_atom": -1.659, "energy_above_hull_meV_per_atom": 7, "cohesive_energy_eV_per_atom": 3.17, "band_gap_eV": 1.63, "gap_is_direct": true, "least_direct_gap_eV": 1.63, "density_g_per_cm3": 3.9, "volume_Å3_per_atom": 40.25, "magnetic_order": "none", "formation_energy_with_spin_orbit_eV_per_atom": -1.651, "band_gap_with_spin_orbit_eV": 1.46, "least_direct_gap_with_spin_orbit_eV": 1.46, "dimensions_of_bonding": 3, "is_polar": true, "nearest_neighbours_Å": {"Sn–Cl": 2.77, "Sn–Br": 2.9, "Sn–I": 3.21, "Cs–Cl": 3.62, "Cs–Br": 3.71}, "neighbours": {"Cs1": "4 Cl at 3.62 Å, 1 I at 3.71 Å and 4 Br at 3.96 Å", "Cs2": "1 Br at 3.71 Å, 4 Cl at 3.75 Å and 4 I at 3.96 Å", "Sn": "4 Cl at 2.77 Å, 1 Br at 2.90 Å and 1 I at 3.21 Å [SnCl₄BrI octahedron]", "I": "1 Sn at 3.21 Å and 5 Cs (1 at 3.71 and 4 at 3.96 Å)", "Br": "1 Sn at 2.90 Å and 5 Cs (1 at 3.71 and 4 at 3.96 Å)", "Cl": "2 Sn at 2.77 Å (177° apart) and 4 Cs (2 at 3.62 and 2 at 3.75 Å)"}, "lowest_mixture_of_other_formulas": [{"formula": "Cs2SnI2Cl2", "space_group": "I4/mmm", "share_of_atoms": 0.5, "formation_energy_eV_per_atom": -1.599, "structure_is_from": "OQMD"}, {"formula": "Cs4SnBr6", "space_group": "R-3c", "share_of_atoms": 0.262, "formation_energy_eV_per_atom": -1.741, "structure_is_by_analogy": true}, {"formula": "CsSnCl3", "space_group": "P2_1/c", "share_of_atoms": 0.238, "formation_energy_eV_per_atom": -1.724, "structure_is_from": "the Materials Project"}], "energy_above_that_mixture_meV_per_atom": 7}, "structure": {"cell": {"a": 5.534, "c": 18.399}, "sites": [["Cs", "2a", 0, 0, 0], ["Cs", "2a", 0, 0, 0.2648], ["Sn", "2a", 0, 0, 0.6239], ["I", "2a", 0, 0, 0.7986], ["Br", "2a", 0, 0, 0.4664], ["Cl", "4b", 0, 0.5, 0.1272]], "relaxed_in": "r²SCAN+rVV10", "before_relaxation": {"source": "a calculated one from the Open Quantum Materials Database", "space_group": "I4mm", "cell": {"a": 5.625, "c": 18.747}, "sites": [["Cs", "2a", 0, 0, 0], ["Cs", "2a", 0, 0, 0.2684], ["Sn", "2a", 0, 0, 0.6257], ["I", "2a", 0, 0, 0.7984], ["Br", "2a", 0, 0, 0.4693], ["Cl", "4b", 0, 0.5, 0.1285]]}}, "notes_on_the_results": {"notes": ["Through its 1 I, 1 Br and 4 Cl, Sn shares corners with 4 Sn (Sn–Cl–Sn 177°). That count leaves out Cs.", "The formation energy is relative to bcc Cs, grey Sn, solid I₂, solid Br₂ and Cl₂ molecules.", "No moments survive from a start with parallel spins.", "The band gap is direct, at the zone-boundary point k = (0.5, 0.5, 0). Here k is in the reciprocal axes of the conventional cell."], "on_the_method": {"known_error": "On compounds with a large volume per atom in our tests, it missed measured formation enthalpies by 0.06 eV per atom and volumes by 1.7% on average. Its competing phases and elements may have used any of our builds. Put on one zero, their energies agreed within 0.13 meV per atom in nine of ten, but about one magnetic run in fifty ended in another state."}}, "run_times": {"relaxation_and_ground_state": ["The learned potential PET-MAD, first guess at the structure, which DFT may not use (7 atoms): 14 s on 4 vCPUs (AMD EPYC).", "r²SCAN+rVV10 single point, 2 runs (7 atoms, 32 k-points): 5 s and 30 s (spin-polarised) on 4 vCPUs.", "r²SCAN+rVV10 relaxation (7 atoms, 32 k-points, 8 steps): 44 s on 4 vCPUs (Intel Xeon).", "r²SCAN+rVV10 relaxation (7 atoms, 147 k-points, 6 steps): 11 s on 16 vCPUs (Intel Xeon).", "r²SCAN+rVV10 single point with band energies, 2 runs (7 atoms, 32 k-points): 8 s (bands at 16 k-points) and 38 s (bands at 51 k-points) on 4 vCPUs.", "r²SCAN+rVV10+SOC single point with band energies, 2 runs (7 atoms, 32 k-points): 8 s (bands at 8 k-points) and 10 s (with a search for the band edges over many further k-points) on 16 vCPUs (AMD EPYC).", "Together these used 17 vCPU-minutes."]}}